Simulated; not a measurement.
{"formula": "Cu2SiTe4", "space_group": "I-42m", "property": "orbital make-up of the electronic states", "method": {"name": "r²SCAN+rVV10, with Löwdin's projections of the states", "program": "our DFT code", "known_error": "In our tests on 61 crystals, our DFT code and VASP agreed within 0.05 eV on a centre and 1 point on a share nine times in ten, but another choice of orbitals often changes a share by 10 to 60% of itself, and typically moves a centre by 0.1 eV, or by 0.3 for an early metal's d and 0.7 for a metal's p."}, "notes": ["Our DFT code projects the states on free atoms' orbitals, made orthogonal by Löwdin's method, and our own script averages over energy, so counts and shares are approximate.", "A shell's centre is the mean energy of the middle 80% of its filled states, over all its element's atoms, and its marks are the means around their 10% and 90% points. Its count includes its share of the bonds, so a formally empty shell has one too.", "Energies are from the Fermi level, and states are counted down to −12 eV, or −17 for Si 3p, Te 5s and Te 5p. A shell may have gaps between its marks, so its centre is a mean and needn't be a level. Weight in a distant band can pull a mark far out, and the centre too.", "Densities of states are of both spins, and are converged to about 5%, except beside narrow peaks and in dips. Those at the Fermi level are averaged over about 0.1 eV, so beside a steep edge they take in its tail.", "The rest of the states lies in shells that aren't named, such as most elements' outer s, or in no orbital, as between the atoms. Most metals' empty p shells aren't projected on, so their neighbours' counts and shares take in part of that weight.", "These states are calculated without spin–orbit coupling, which would split Te 5p."], "values": {"filled_shells": {"Cu 3d": {"electrons_per_atom": 9.7, "centre_eV": -2.75, "lower_mark_eV": -3.7, "upper_mark_eV": -1.4}, "Si 3p": {"electrons_per_atom": 2.5, "centre_eV": null, "lower_mark_eV": null, "upper_mark_eV": -1.7}, "Te 5s": {"electrons_per_atom": 1.8, "centre_eV": -11.28, "lower_mark_eV": -12.6, "upper_mark_eV": -6.1}, "Te 5p": {"electrons_per_atom": 4.4, "centre_eV": -2.85, "lower_mark_eV": -5.4, "upper_mark_eV": -0.6}}, "states_at_the_fermi_level_per_eV_per_atom": 0.59, "mean_states_per_eV_per_atom_in_ranges_from_the_fermi_level": {"−1.5 to 0 eV": 0.72, "−0.3 to 0 eV": 0.54, "0 to 0.3 eV": 0.69, "0 to 1.5 eV": 0.19}, "shares_at_the_fermi_level_percent": {"Te 5p": 76, "Cu 3d": 17, "Si 3p": 2, "Te 5s": 1, "the rest": 5}, "states_at_the_fermi_level_per_eV_per_atom_of_its_element": {"Cu 3d": 0.35, "Si 3p": 0.067, "Te 5s": 0.008, "Te 5p": 0.78}}, "structure": {"cell": {"a": 5.863, "c": 10.984}, "sites": [["Cu", "4d", 0, 0.5, 0.25], ["Si", "2a", 0, 0, 0], ["Te", "8i", 0.2381, 0.2381, 0.3803]], "relaxed_in": "r²SCAN+rVV10", "starting_structure": "a calculated one from the Alexandria database"}, "ground_state": {"method": "r²SCAN+rVV10", "program": "our DFT code", "energy_above_hull_meV_per_atom": 48, "magnetic_order": "none"}, "notes_on_the_results": {"notes": ["Part of Si 3p lies far down, among the s bands, which pull its lower mark down to −11.5 eV, and can pull its centre too, which comes out at −4.94 eV, so neither is given as a value.", "Within 1.5 eV of the Fermi level the density of states, per eV and atom and averaged over about 0.1 eV, is highest (0.94) at −0.95 eV. Unaveraged, it is under 0.002, as in a gap or a very light band, from about +0.72 to +1.42 eV.", "The remaining notes are on the crystal's structure and ground state.", "Spin–orbit coupling takes the ground state's density of states at the Fermi level from 0.59 to 0.46 per eV per atom."]}, "run_times": {"this_property": ["Our DFT code, r²SCAN+rVV10 single point with density of states (7 atoms, 7×7×7 k-mesh, 13×13×13 k-mesh for the density of states): 24 s on 16 vCPUs (AMD EPYC)."]}}